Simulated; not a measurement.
{"formula": "Ca2Au5Al3", "space_group": "Cmc2_1", "property": "plasma frequency and Fermi velocity", "method": {"name": "r²SCAN", "program": "The DFT code and BoltzTraP2 26.3.1", "known_error": "In our tests on 28 metals, its plasma frequencies missed the measured ones by 13% in the median and were mostly too high, most of all in the magnets Fe and FeSn, at 1.7 and 2.6 times the measured."}, "notes": ["BoltzTraP2 interpolated the bands from 651 irreducible k-points. The sums over the Fermi surface are at 300 K, without spin–orbit coupling. The plasma frequency is Drude's, unscreened. All electrons are taken to have one mean free path λ, which isn't calculated. Correlations that make electrons heavier are left out."], "structure": {"cell": {"a": 4.5, "b": 24.503, "c": 7.103}, "sites": [["Ca", "4a", 0, 0.0211, 0], ["Ca", "4a", 0, 0.3205, 0.0749], ["Au", "4a", 0, 0.1027, 0.6977], ["Au", "4a", 0, 0.2089, 0.882], ["Au", "4a", 0, 0.2117, 0.3035], ["Au", "4a", 0, 0.3817, 0.4797], ["Au", "4a", 0, 0.4491, 0.8067], ["Al", "4a", 0, 0.1076, 0.3291], ["Al", "4a", 0, 0.2804, 0.5946], ["Al", "4a", 0, 0.4486, 0.1812]], "relaxed_in": "r²SCAN", "starting_structure": "a calculated one from the Alexandria database"}, "values": {"plasma_frequency_eV": 3.81, "rms_fermi_velocity_1e5_m_per_s": 5.56, "resistivity_times_mean_free_path_1e-16_ohm_m2": 20.2, "lowest_plasma_frequency_eV": 2.6, "highest_plasma_frequency_eV": 4.79, "resistivity_times_mean_free_path_along_best_axis_1e-16_ohm_m2": 13.6, "resistivity_times_mean_free_path_along_worst_axis_1e-16_ohm_m2": 38.1}, "ground_state": {"method": "r²SCAN", "program": "dft", "energy_above_hull_meV_per_atom": 84, "magnetic_order": "none"}, "notes_on_the_results": {"notes": ["The plasma frequency is 4.79 eV along a, 3.74 along c and 2.60 along b, with a root mean square of 3.81. On their own k-mesh, these sums have 0.35 states per eV and atom at the Fermi level.", "The resistivity times λ is 13.6 × 10⁻¹⁶ Ω m² along a, 20.7 along c and 38.1 along b, with a harmonic mean of 20.2."]}, "run_times": {"this_property": ["r²SCAN single point with band energies, 7 runs (20 atoms, 120 k-points): from 59 s (bands at 62 k-points) to 3.6 min (bands at 320 k-points) on 16 vCPUs (Intel Xeon), summing to 16 min.", "BoltzTraP2, band interpolation and Boltzmann transport, 4 runs (20 atoms, 11 bands): from 4 s (62 irreducible k-points) to 6 s (651 irreducible k-points) on 4 vCPUs (Intel Xeon), summing to 19 s.", "Together these used 4.4 vCPU-hours."]}}